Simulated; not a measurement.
{"formula": "La2Sn5", "space_group": "Cmmm", "property": "optical response and colour of a metal", "method": {"name": "r²SCAN", "program": "dft", "known_error": "In our tests on 21 metals, its reflectance near 633 nm missed the measured one by 4 percentage points in the median, but by 19 to 28 in copper, TiN and AuAl₂, and in an earlier test by 38 in VN."}, "notes": ["The spectrum is that of independent particles, without local fields or spin–orbit coupling. The free electrons' damping isn't calculated, but taken as 0.1 eV. The transitions between bands are smeared by 0.1 eV, and their lifetimes, which would smooth peaks and dips, are left out.", "A reflectance is a flat surface's at normal incidence, and the colour is that of its mirror reflection in daylight. They and ε are means over polarisations. The film is free-standing and has that mean ε, and the sunlight is AM1.5G. The sphere is far smaller than the wavelength, and a value for a range is a mean over photon energy.", "r²SCAN misplaces the f levels of La, so the transitions from or to them are unreliable.", "The lowest plasmon is taken as the first energy at which ε₁ rises through zero with an ε₂ under 2, or under 5 if that zero is sharp. The strongest peak of energy loss can lie far higher. Over 8 eV ε₁ often grazes zero, so the plasmon can be many eV wide, and another zero could have counted. Its energy hasn't been tested against measurement."], "caution": "The crystal's structure or ground state is in some doubt; see the notes after the results.", "structure": {"cell": {"a": 4.639, "b": 36.476, "c": 4.716}, "sites": [["La", "4i", 0, 0.2985, 0], ["La", "4i", 0, 0.4326, 0], ["Sn", "2a", 0, 0, 0], ["Sn", "2c", 0.5, 0, 0.5], ["Sn", "4i", 0, 0.1357, 0], ["Sn", "4j", 0, 0.0727, 0.5], ["Sn", "4j", 0, 0.2234, 0.5], ["Sn", "4j", 0, 0.3638, 0.5]], "relaxed_in": "r²SCAN", "starting_structure": "a measured one from the Crystallography Open Database"}, "values": {"unscreened_plasma_energy_of_free_electrons_eV": 3.46, "least_unscreened_plasma_energy_over_polarisations_eV": 2.46, "polarisation_of_plasmon_and_onset": "along a", "lowest_plasmon_eV": 13.68, "interband_onset_eV": null, "reflectance_percent": {"450 nm": 62, "550 nm": 61, "633 nm": 66, "650 nm": 66}, "permittivity_at_633_nm": {"ε1": -9.9, "ε2": 23}, "interband_ε2": {"0.5 eV": 121, "0.75 eV": 66, "1 eV": 51, "1.25 eV": 39, "1.5 eV": 29, "2 eV": 22, "3 eV": 13, "5 eV": 7.1}, "plasmonic_quality_−ε1/ε2_at_633_nm": 0.44, "colour_CIELAB": {"L*": 83, "a*": 2, "b*": 1, "C*": 2}, "sunlight_absorbed_by_an_opaque_piece_percent": 31, "daylight_through_a_10_nm_film_percent": 21, "width_of_hyperbolic_range_eV": 0.0, "absorption_of_a_small_sphere_in_water_um2_per_um3": {"400 to 700 nm": 15, "700 to 1350 nm": 3.7}, "mean_interband_ε2_from_800_to_2500_nm": 55}, "ground_state": {"method": "r²SCAN", "program": "dft", "energy_above_hull_meV_per_atom": 0, "magnetic_order": "none"}, "notes_on_the_results": {"notes": ["The free electrons' plasma energy is 3.46 eV (4.0 along a, 2.5 along b and 3.8 along c). The plasmon is given for light polarised along a, where the crystal conducts best. With the transitions between bands, the lowest plasmon lies at 13.68 eV, where that polarisation's ε₁ rises through zero and ε₂, with the free electrons' part, is 0.20.", "For light polarised along a, the ε₂ of the transitions between bands is already over 1 at 0.3 eV, the lowest energy that is looked at, so no onset is given. A clear window, in which it stays under 1 just above the plasmon, is looked for only where the plasmon lies under 5 eV.", "The absorption of a small sphere of it in water has no strong, clear peak between 0.5 and 5 eV, but rises to 76 μm² per μm³ by 5 eV. The sphere's plasmon needs ε₁ near −3.5 and a small ε₂.", "From 0.81 eV to 1.00 eV, ε₁ is negative for one polarisation and positive for another. But to count as hyperbolic it has to be larger in size than ε₂ in both, and no such range is 0.05 eV wide. Within that stretch it comes nearest at 0.92 eV, where ε is −33 + 54i along a, 1.3 + 58i along b and −40 + 57i along c.", "The remaining notes are on the crystal's structure and ground state.", "Learned potentials relaxed some other structures of this formula and put them higher, and DFT didn't calculate them, so one may still be lower."]}, "run_times": {"this_property": ["r²SCAN single point with independent-particle optics (14 atoms, 160 k-points, 157 empty bands): 74 min on 4 vCPUs (AMD EPYC)."]}}